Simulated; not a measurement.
{"subject": "Diffusion of Ta in place of Cu, with one Cu vacancy, along the (211) twin boundary of CuAl2 (θ phase)", "series": ["Vacancies, alone or with a guest, diffusing along the (211) twin boundary of CuAl2 (θ phase), in which the moving element changes", "Diffusion of Ta in place of Cu, with one Cu vacancy, along grain boundaries of CuAl2 (θ phase), in which the boundary changes"], "method": "Plane-wave PAW r²SCAN, at a cutoff of 450 eV, with no spin–orbit coupling, zero-point energy, tunnelling or entropy. The periodic cell has 144 sites and one defect, 8.4 Å from its images. Its size is fixed, as are the atoms at its second boundary, 14.1 Å away. The perfect crystal's cell has 96 sites, and meshes that are about as dense. A learned potential proposed the defect's forms and the hops between them, some of several atoms at once, within about 4.5 Å of the boundary. An optimiser of ours then relaxed on r²SCAN's forces the forms that might be lowest, and the forms and saddles of the lowest routes, aiming at 0.03 eV/Å, on 5 k-points and with a Gaussian smearing of 0.25 eV. It passed by those of the host's hops that the potential, corrected by the case's DFT results, put about 0.3 eV or more under their route's top. Hops in which atoms pass from site to site in a ring round the cell, or that take an antisite about half its width from the rest of the defect, were left out. Each relaxed hop was traced from end to end, in steps that move no atom by more than about 1 Å, so a short one may have no points but its ends and its top. No frequencies were calculated. Each energy is a single point on 27 k-points, with a search for lower electronic states, extrapolated from a smearing of 0.15 eV. There the program solves a few k-points and interpolates to the rest, and the search's trials take a coarser mesh. The other methods are such single points on r²SCAN's deciding structures, on 27 k-points, scaled to their own volume of CuAl2: PBEsol (360 eV, lengths × 1.0011) and RPBE (360 eV, lengths × 1.0199). Lengths, charges and moments are r²SCAN's. A route is a chain of hops that carries Ta on without end, at least partly along the named direction, and its migration barrier is its highest point over that defect's lowest form. A guest and its vacancy or extra atom travel together, within about half the cell's width, so routes on which they part are left out. Of the host's atoms only Cu was sent from site to site, so forms and routes with antisites weren't sought, though any that turned up count. They could raise or lower the barrier. Each migration barrier counts from the lowest state in its own cell, so where the boundary binds the mover it can have a higher one than the crystal and still carry more.", "known_errors": "In random cases without a gap, a second search, twice as hard and on another potential, changed the easiest direction's value by 0.03 eV on average (2% of the mean value), and by over 0.1 eV in 4 of 32, and the other direction's by 0.02 eV on average (1% of the mean value), and by over 0.1 eV in 3 of 32. In tests, mostly of metals' grain boundaries, a new search in a cell of about twice the area changed the easiest direction's value by 0.15 eV on average (8% of the mean value), and by over 0.1 eV in 7 of 12, and the other direction's by 0.13 eV on average (6% of the mean value), and by over 0.1 eV in 3 of 11. One ordered boundary or interface at 0 K isn't a real one, which is more disordered and has many routes. ", "lab_check": "Too few measurements could be compared to pass or fail our migration barriers in conducting compounds. The mean error of r²SCAN was 1.56 eV for 3 loosely measured activation energies of guests in films of TiN (205% of their size, with all of ours too high). Such measurements disagree widely, and a film may have open gaps between its grains.", "clean_boundary": {"method": "r²SCAN", "crystal": "θ phase", "disorientation_deg": 68.16, "energy_J_m2": 0.283, "excess_volume_A": -0.0, "work_of_separation_J_m2": 2.2, "roomiest_hole_radius_A": 2.11, "roomiest_hole_radius_in_the_bulk_A": 1.85, "repeat_in_coincidence_cells": 1, "found_by": "A search of 873 trials on interatomic potentials, ranked by the learned PET-MAD, varied the grains' slide, the boundary's number of atoms and its repeat, at the crystal's composition. r²SCAN relaxed the lowest candidates, and this is the lowest of those that ended soundly, or the simplest that ties with it."}, "doubts": ["At the boundary a lone Cu vacancy's lowest route passes through antisites in r²SCAN. Those weren't sought systematically beside the guest, so the guest's barrier may be too high, and its values don't compare with that vacancy's.", "Some of these results are doubtful; see the notes after them."], "in_the_perfect_crystal": [{"defect": "Ta in place of Cu, with one Cu vacancy", "searched": {"PET-MAD": {"starts": 111, "forms": 49, "paths": 288}, "r²SCAN": {"forms": 10, "paths": 6, "further_tops_looked_at": 1}}, "forms": [{"form": "A", "Ta": {"neighbours_A": {"Al": [2.6, 2.72, 2.72, 2.81, 2.81, 2.9, 2.9, 2.91, 2.91, 3.26], "Cu": [2.98, 2.98]}, "next_atom_beyond_those_A": 3.39, "Voronoi_volume_A3": 16.5, "from_the_nearest_Cu_site_A": 3.02, "moment_muB": -0.0}, "antisites": ["Al on Cu, 2.6 Å from the empty site"], "atoms_between_sites": ["Al", "Al", "Ta"], "element_of_the_empty_site": "Al", "emptiest_Cu_site_before_it_was_emptied": {"neighbours_A": {"Cu": [2.4, 2.4], "Al": [2.56, 2.56, 2.56, 2.56, 2.56, 2.56, 2.56, 2.56]}, "next_atom_beyond_those_A": 4.24, "Voronoi_volume_A3": 12.1}, "nearest_atom_to_that_site_now_A": 0.7, "Ta_to_that_A": 3.04, "host_atoms_well_off_their_sites": 2, "over_the_lowest_form_eV": {"r²SCAN": 0.0}}, {"form": "B", "Ta": {"neighbours_A": {"Al": [2.63, 2.76, 2.85, 2.86, 2.89, 2.89, 2.98, 3.0, 3.09, 3.24], "Cu": [2.86, 2.87, 2.89]}, "next_atom_beyond_those_A": 3.56, "Voronoi_volume_A3": 17.0, "from_the_nearest_Cu_site_A": 2.81, "moment_muB": -0.0}, "antisites": ["Al on Cu, 6.5 Å from the empty site"], "atoms_between_sites": ["Ta"], "element_of_the_empty_site": "Cu", "emptiest_Cu_site_before_it_was_emptied": {"neighbours_A": {"Cu": [2.4, 2.4], "Al": [2.56, 2.56, 2.56, 2.56, 2.56, 2.56, 2.56, 2.56]}, "next_atom_beyond_those_A": 4.24, "Voronoi_volume_A3": 12.1}, "nearest_atom_to_that_site_now_A": 0.06, "Ta_to_that_A": 2.81, "host_atoms_well_off_their_sites": 1, "over_the_lowest_form_eV": {"r²SCAN": 0.0}}, {"form": "C", "Ta": {"neighbours_A": {"Al": [2.63, 2.77, 2.86, 2.87, 2.87, 2.88, 2.98, 3.0, 3.11, 3.23], "Cu": [2.86, 2.87, 2.88]}, "next_atom_beyond_those_A": 3.57, "Voronoi_volume_A3": 17.0, "from_the_nearest_Cu_site_A": 2.82, "moment_muB": -0.0}, "antisites": ["Al on Cu, 6.0 Å from the empty site"], "atoms_between_sites": ["Ta"], "element_of_the_empty_site": "Cu", "emptiest_Cu_site_before_it_was_emptied": {"neighbours_A": {"Cu": [2.4, 2.4], "Al": [2.56, 2.56, 2.56, 2.56, 2.56, 2.56, 2.56, 2.56]}, "next_atom_beyond_those_A": 4.24, "Voronoi_volume_A3": 12.1}, "nearest_atom_to_that_site_now_A": 0.06, "Ta_to_that_A": 2.82, "host_atoms_well_off_their_sites": 1, "over_the_lowest_form_eV": {"r²SCAN": 0.02}}, {"form": "D", "Ta": {"neighbours_A": {"Cu": [2.46, 2.46], "Al": [2.64, 2.64, 2.66, 2.67, 2.69, 2.69, 2.72, 2.72]}, "next_atom_beyond_those_A": 4.14, "Voronoi_volume_A3": 13.8, "from_the_nearest_Cu_site_A": 0.16, "Bader_charge_e": -1.36, "moment_muB": -0.0}, "emptiest_Cu_site_before_it_was_emptied": {"neighbours_A": {"Cu": [2.4, 2.4], "Al": [2.56, 2.56, 2.56, 2.56, 2.56, 2.56, 2.56, 2.56]}, "next_atom_beyond_those_A": 4.24, "Voronoi_volume_A3": 12.1}, "nearest_atom_to_that_site_now_A": 2.37, "Ta_to_that_A": 4.08, "over_the_lowest_form_eV": {"r²SCAN": 1.16}}], "main_hops": [{"hop": 1, "between_forms": ["A", "D"], "atoms_that_move_A": [["Ta", 2.92], ["Al", 2.15], ["Al", 1.99], ["Al", 0.86]], "Ta_at_the_top": {"neighbours_A": {"Cu": [2.46, 2.58], "Al": [2.63, 2.65, 2.67, 2.67, 2.68, 2.8, 2.83, 2.87]}, "next_atom_beyond_those_A": 3.53, "Voronoi_volume_A3": 14.8, "Bader_charge_e": -1.1, "moment_muB": 0.0}, "top_over_its_two_ends_eV": {"r²SCAN": [1.28, 0.12]}, "top_over_the_lowest_form_eV": {"r²SCAN": 1.28}}], "lowest_route_in_any_direction": {"hops_in_a_repeat": 12, "repeat_A": 4.8, "highest_hop": 1, "migration_barrier_eV": {"r²SCAN": 1.28, "PBEsol": 1.0, "RPBE": 0.96}}}], "at_the_boundary": [{"defect": "Ta in place of Cu, with one Cu vacancy", "searched": {"PET-MAD": {"starts": 542, "forms": 392, "paths": 800}, "r²SCAN": {"forms": 60, "paths": 12, "further_tops_looked_at": 21}}, "forms": [{"form": "A", "Ta": {"height_A": 0.81, "neighbours_A": {"Cu": [2.65, 2.77, 2.83, 2.89, 3.06], "Al": [2.69, 2.79, 2.81, 2.83, 2.86, 2.9, 2.9, 2.95, 3.32, 3.45]}, "next_atom_beyond_those_A": 4.15, "Voronoi_volume_A3": 16.0, "from_the_nearest_Cu_site_A": 2.47, "Bader_charge_e": 0.19, "moment_muB": 0.0}, "antisites": ["Al on Cu, 2.5 Å from the empty site", "Ta on Al, 2.6 Å from the empty site"], "element_of_the_empty_site": "Cu", "emptiest_Cu_site_before_it_was_emptied": {"height_A": 1.74, "neighbours_A": {"Cu": [2.42, 2.47, 2.56], "Al": [2.46, 2.49, 2.49, 2.51, 2.52, 2.52, 2.63]}, "next_atom_beyond_those_A": 3.93, "Voronoi_volume_A3": 11.9}, "nearest_atom_to_that_site_now_A": 2.07, "Ta_to_that_A": 2.63, "host_atoms_well_off_their_sites": 1, "over_the_lowest_form_eV": {"r²SCAN": 0.0}}, {"form": "B", "Ta": {"height_A": 1.33, "neighbours_A": {"Al": [2.67, 2.69, 2.71, 2.73, 2.75, 2.89, 2.91, 2.93, 2.94, 3.25, 3.26], "Cu": [3.05, 3.16]}, "next_atom_beyond_those_A": 3.93, "Voronoi_volume_A3": 16.9, "from_the_nearest_Cu_site_A": 0.74, "Bader_charge_e": -0.82, "moment_muB": -0.0}, "emptiest_Cu_site_before_it_was_emptied": {"height_A": 0.71, "neighbours_A": {"Cu": [2.38, 2.42, 2.47], "Al": [2.54, 2.55, 2.56, 2.57, 2.64, 2.67, 2.78]}, "next_atom_beyond_those_A": 3.09, "Voronoi_volume_A3": 12.7}, "nearest_atom_to_that_site_now_A": 1.69, "Ta_to_that_A": 1.69, "over_the_lowest_form_eV": {"r²SCAN": 0.54}}, {"form": "C", "Ta": {"height_A": 0.78, "neighbours_A": {"Al": [2.57, 2.61, 2.66, 2.68, 2.79, 2.81, 2.86, 2.98, 3.16], "Cu": [2.74, 2.9, 3.05]}, "next_atom_beyond_those_A": 3.3, "Voronoi_volume_A3": 15.6, "from_the_nearest_Cu_site_A": 2.58, "moment_muB": 0.0}, "antisites": ["Al on Cu, 2.6 Å from the empty site", "Al on Cu, 2.6 Å from the empty site"], "atoms_between_sites": ["Ta"], "element_of_the_empty_site": "Al", "emptiest_Cu_site_before_it_was_emptied": {"height_A": 1.82, "neighbours_A": {"Cu": [2.38, 2.46], "Al": [2.49, 2.52, 2.55, 2.57, 2.57, 2.61, 2.62, 2.71]}, "next_atom_beyond_those_A": 3.57, "Voronoi_volume_A3": 12.7}, "nearest_atom_to_that_site_now_A": 0.5, "Ta_to_that_A": 2.87, "host_atoms_well_off_their_sites": 2, "over_the_lowest_form_eV": {"r²SCAN": 0.66}}, {"form": "D", "Ta": {"height_A": 1.29, "neighbours_A": {"Cu": [2.52, 2.95, 3.03], "Al": [2.59, 2.61, 2.73, 2.75, 2.78, 2.89, 2.95]}, "next_atom_beyond_those_A": 3.26, "Voronoi_volume_A3": 16.7, "from_the_nearest_Cu_site_A": 1.25, "moment_muB": 0.0}, "antisites": ["Al on Cu, 2.5 Å from the empty site"], "atoms_between_sites": ["Ta"], "element_of_the_empty_site": "Al", "emptiest_Cu_site_before_it_was_emptied": {"height_A": 1.82, "neighbours_A": {"Cu": [2.38, 2.46], "Al": [2.49, 2.52, 2.55, 2.57, 2.57, 2.61, 2.62, 2.71]}, "next_atom_beyond_those_A": 3.57, "Voronoi_volume_A3": 12.7}, "nearest_atom_to_that_site_now_A": 0.51, "Ta_to_that_A": 3.08, "host_atoms_well_off_their_sites": 1, "over_the_lowest_form_eV": {"r²SCAN": 1.34}}, {"form": "E", "Ta": {"height_A": 1.38, "neighbours_A": {"Al": [2.72, 2.77, 2.77, 2.8, 2.8, 2.87, 2.88, 3.0, 3.0, 3.24], "Cu": [2.8, 2.93, 3.39]}, "next_atom_beyond_those_A": 3.72, "Voronoi_volume_A3": 16.9, "from_the_nearest_Cu_site_A": 0.56, "moment_muB": 0.0}, "antisites": ["Al on Cu, 2.4 Å from the empty site"], "atoms_between_sites": ["Al", "Cu", "Cu"], "element_of_the_empty_site": "Cu", "emptiest_Cu_site_before_it_was_emptied": {"height_A": 0.45, "neighbours_A": {"Cu": [2.42, 2.56], "Al": [2.49, 2.5, 2.51, 2.53, 2.55, 2.55, 2.57, 2.71]}, "next_atom_beyond_those_A": 4.05, "Voronoi_volume_A3": 12.4}, "nearest_atom_to_that_site_now_A": 2.14, "Ta_to_that_A": 4.5, "host_atoms_well_off_their_sites": 4, "over_the_lowest_form_eV": {"r²SCAN": 1.72}}], "main_hops": [{"hop": 1, "between_forms": ["D", "C"], "atoms_that_move_A": [["Al", 2.73], ["Ta", 2.37]], "Ta_at_the_top": {"height_A": 1.3, "neighbours_A": {"Cu": [2.53, 2.91], "Al": [2.6, 2.69, 2.69, 2.74, 2.77, 2.9, 2.93]}, "next_atom_beyond_those_A": 3.32, "Voronoi_volume_A3": 17.3, "moment_muB": 0.0}, "top_over_its_two_ends_eV": {"r²SCAN": [0.28, 0.95]}, "top_over_the_lowest_form_eV": {"r²SCAN": 1.61}}, {"hop": 2, "between_forms": ["one that isn't listed", "B"], "atoms_that_move_A": [["Cu", 2.6], ["Al", 2.36]], "Cu_at_the_top": {"height_A": 2.46, "neighbours_A": {"Al": [2.3, 2.32, 2.33, 2.37, 2.44], "Cu": [2.44], "Ta": [2.51]}, "next_atom_beyond_those_A": 3.64, "Voronoi_volume_A3": 13.0, "moment_muB": -0.0}, "top_over_the_lowest_form_eV": {"r²SCAN": 2.18}}, {"hop": 3, "between_forms": ["E", "B"], "atoms_that_move_A": [["Cu", 2.17], ["Al", 1.8], ["Cu", 1.52], ["Al", 0.88]], "Cu_at_the_top": {"height_A": 0.32, "neighbours_A": {"Al": [2.4, 2.43, 2.45, 2.45, 2.49, 2.51], "Cu": [2.82]}, "next_atom_beyond_those_A": 3.4, "Voronoi_volume_A3": 14.9, "moment_muB": 0.0}, "top_over_its_two_ends_eV": {"r²SCAN": [0.48, 1.66]}, "top_over_the_lowest_form_eV": {"r²SCAN": 2.2}}], "lowest_route_along_[01-1]": {"highest_hop": 3, "migration_barrier_eV": {"r²SCAN": 2.2, "PBEsol": 2.25, "RPBE": 1.83}}, "lowest_route_along_the_normal_to_[01-1]": {"highest_hop": 3, "migration_barrier_eV": {"r²SCAN": 2.2, "PBEsol": 2.25, "RPBE": 1.83}}}], "result": {"in the perfect crystal": {"migration_barrier_eV": {"r²SCAN": 1.28, "PBEsol": 1.0, "RPBE": 0.96}}, "along [01-1]": {"migration_barrier_eV": {"r²SCAN": 2.2, "PBEsol": 2.25, "RPBE": 1.83}}, "along the normal to [01-1]": {"migration_barrier_eV": {"r²SCAN": 2.2, "PBEsol": 2.25, "RPBE": 1.83}}, "segregation_energy_eV_negative_if_bound": {"r²SCAN": -1.05, "PBEsol": -1.11, "RPBE": -0.95}, "easiest_top_over_the_lowest_state_in_the_perfect_crystal_eV": {"r²SCAN": 1.14, "PBEsol": 1.14, "RPBE": 0.88}, "easiest_direction_less_the_perfect_crystal_eV": {"r²SCAN": 0.91, "PBEsol": 1.26, "RPBE": 0.87}, "agreement": "The methods agree on the sign. In r²SCAN, PBEsol and RPBE the migration barrier is higher along the boundary. They span 0.39 eV, or 31% of the largest.", "with_the_segregation_energy_counted": {"about": "That difference plus the segregation energy is the change in the activation energy of the flux that this defect carries, while it's dilute and in equilibrium with the perfect crystal. A strongly bound one soon fills its sites, and then gains less. Another defect may carry more.", "easiest_direction_less_the_perfect_crystal_eV": {"r²SCAN": -0.14, "PBEsol": 0.15, "RPBE": -0.08}, "agreement": "The methods disagree on the sign. In r²SCAN and RPBE that flux has a lower activation energy along the boundary. In PBEsol that flux has a higher activation energy along the boundary. They span 0.29 eV, or 193% of the largest."}, "log10_rates": {"about": "The common logarithm of (kT/h) exp(−E/kT), per second, with that migration barrier as E. The prefactor is assumed, and entropies and correlation are left out, so it may be off by a few powers of ten. It's for a defect that is already there.", "at_100_C": {"easiest direction": {"r²SCAN": -16.8, "PBEsol": -17.5, "RPBE": -11.8, "spread": 5.7}, "perfect crystal": {"r²SCAN": -4.4, "PBEsol": -0.6, "RPBE": -0.1, "spread": 4.3}}, "at_400_C": {"easiest direction": {"r²SCAN": -3.3, "PBEsol": -3.7, "RPBE": -0.6, "spread": 3.1}, "perfect crystal": {"r²SCAN": 3.6, "PBEsol": 5.7, "RPBE": 6.0, "spread": 2.4}}}}, "structures": {"of": "Ta in place of Cu, with one Cu vacancy, at the boundary, relaxed in r²SCAN", "cell_A": [[6.8402, -4.8015, 0.0], [1.689, 9.603, 0.0], [0.0, 0.0, 28.1067]], "boundary_at_z_A": 14.05, "symbols": "Al Al Al Al Al Al Al Al Al Al Al Al Al Al Al Al Cu Cu Cu Cu Cu Cu Cu Cu Al Al Al Al Al Al Al Al Al Al Al Al Al Al Al Al Al Al Al Al Al Al Al Al Al Al Al Al Al Al Al Al Al Al Al Al Al Al Al Al Al Al Al Al Al Al Al Al Al Al Al Al Al Al Al Al Al Al Al Al Al Al Al Al Al Al Al Al Al Al Al Al Al Al Al Al Al Al Al Al Cu Cu Cu Cu Cu Cu Cu Cu Cu Cu Cu Cu Cu Cu Cu Cu Cu Cu Cu Cu Cu Cu Cu Cu Cu Cu Cu Cu Cu Cu Cu Cu Cu Cu Cu Cu Cu Cu Ta", "lowest_form_A": [[5.3, 4.05, 1.02], [6.82, 1.18, 1.32], [2.38, 4.43, 1.5], [3.8, 1.88, 1.7], [5.43, 0.67, 26.75], [0.71, 0.08, 27.03], [3.82, 3.08, 27.09], [7.02, 2.82, 27.39], [6.14, 8.85, 1.02], [7.67, 5.98, 1.32], [3.22, 9.23, 1.5], [4.64, 6.68, 1.7], [6.27, 5.47, 26.75], [1.55, 4.88, 27.03], [4.67, 7.88, 27.09], [7.87, 7.62, 27.39], [1.46, 2.08, 0.71], [7.63, 3.55, 1.82], [1.59, 2.34, 26.37], [3.09, 0.71, 27.65], [2.31, 6.88, 0.71], [8.48, 8.35, 1.82], [2.43, 7.14, 26.37], [3.93, 5.51, 27.65], [1.47, 2.06, 3.27], [3.86, 4.23, 3.67], [6.17, 2.61, 3.72], [8.5, 4.71, 4.0], [5.33, 0.22, 5.62], [7.67, 2.37, 5.94], [2.35, 0.75, 6.07], [4.69, 2.88, 6.36], [2.34, 3.14, 7.96], [3.84, 0.53, 8.29], [7.03, 3.69, 8.33], [0.83, 1.04, 8.7], [6.29, 1.41, 10.39], [0.83, 3.51, 10.69], [3.18, 1.84, 10.73], [5.49, 4.0, 11.08], [2.48, 6.83, 13.19], [7.64, 4.8, 12.8], [3.1, 4.12, 12.57], [1.4, 2.08, 13.32], [3.12, 0.79, 15.02], [1.54, 3.58, 15.5], [5.97, 0.28, 15.58], [4.61, 2.94, 15.76], [6.98, 2.7, 17.27], [4.59, 0.58, 17.77], [2.31, 2.16, 17.77], [-0.03, 0.01, 18.07], [3.18, 4.58, 19.67], [0.85, 2.43, 19.99], [6.17, 4.05, 20.1], [3.84, 1.9, 20.43], [6.21, 1.66, 22.02], [4.71, 4.3, 22.36], [1.53, 1.11, 22.4], [7.7, 3.79, 22.76], [2.39, 3.5, 24.32], [7.73, 1.4, 24.61], [5.35, 3.0, 24.81], [3.06, 0.8, 25.09], [2.31, 6.86, 3.27], [4.7, 9.03, 3.68], [7.01, 7.41, 3.71], [9.34, 9.51, 4.01], [6.17, 5.03, 5.63], [8.52, 7.18, 5.94], [3.18, 5.55, 6.06], [5.52, 7.71, 6.35], [3.18, 8.0, 7.96], [4.71, 5.31, 8.26], [7.9, 8.5, 8.42], [1.72, 5.84, 8.66], [6.97, 6.13, 10.28], [1.68, 8.23, 10.54], [4.04, 6.64, 10.68], [6.39, 8.9, 11.06], [3.95, 9.07, 12.66], [6.56, 11.29, 12.91], [5.46, 6.58, 13.06], [0.13, 7.35, 14.38], [4.04, 5.59, 15.14], [2.52, 8.4, 15.33], [6.93, 5.16, 15.48], [5.52, 7.76, 15.78], [7.86, 7.52, 17.33], [5.47, 5.36, 17.7], [3.12, 6.98, 17.71], [0.81, 4.88, 18.06], [4.02, 9.38, 19.68], [1.69, 7.23, 19.98], [7.02, 8.84, 20.11], [4.68, 6.68, 20.42], [7.05, 6.46, 22.01], [5.55, 9.1, 22.36], [2.38, 5.91, 22.4], [8.55, 8.59, 22.76], [3.24, 8.3, 24.32], [8.57, 6.21, 24.61], [6.2, 7.8, 24.81], [3.9, 5.6, 25.09], [5.34, 0.29, 3.06], [3.83, 1.76, 4.24], [2.33, 3.22, 5.4], [8.52, 4.72, 6.54], [6.2, 1.35, 7.77], [4.72, 2.83, 8.92], [3.2, 4.3, 10.03], [0.77, 0.95, 11.23], [5.34, 4.13, 13.61], [0.8, 1.19, 15.9], [3.12, 4.51, 17.13], [4.66, 3.05, 18.3], [6.18, 1.58, 19.47], [-0.0, 0.1, 20.62], [2.36, 3.44, 21.79], [3.87, 1.97, 22.97], [5.38, 0.53, 24.17], [7.74, 3.89, 25.31], [6.18, 5.09, 3.06], [4.67, 6.56, 4.24], [3.16, 8.02, 5.4], [9.36, 9.49, 6.56], [7.03, 6.19, 7.74], [5.52, 7.67, 8.91], [4.05, 9.14, 10.1], [1.73, 5.83, 11.15], [7.73, 7.32, 12.33], [6.25, 8.92, 13.61], [7.81, 7.46, 14.77], [1.64, 6.05, 15.78], [3.98, 9.3, 17.12], [5.49, 7.83, 18.31], [7.03, 6.37, 19.44], [0.84, 4.9, 20.62], [3.2, 8.23, 21.79], [4.72, 6.77, 22.96], [6.22, 5.33, 24.17], [8.58, 8.69, 25.31], [7.28, 0.02, 13.24]], "top_of_the_easiest_route_A": [[5.3, 4.05, 1.02], [6.82, 1.18, 1.32], [2.38, 4.43, 1.5], [3.8, 1.88, 1.7], [5.43, 0.67, 26.75], [0.71, 0.08, 27.03], [3.82, 3.08, 27.09], [7.02, 2.82, 27.39], [6.14, 8.85, 1.02], [7.67, 5.98, 1.32], [3.22, 9.23, 1.5], [4.64, 6.68, 1.7], [6.27, 5.47, 26.75], [1.55, 4.88, 27.03], [4.67, 7.88, 27.09], [7.87, 7.62, 27.39], [1.46, 2.08, 0.71], [7.63, 3.55, 1.82], [1.59, 2.34, 26.37], [3.09, 0.71, 27.65], [2.31, 6.88, 0.71], [8.48, 8.35, 1.82], [2.43, 7.14, 26.37], [3.93, 5.51, 27.65], [1.46, 2.07, 3.27], [3.86, 4.25, 3.67], [6.17, 2.62, 3.71], [8.49, 4.73, 4.0], [5.31, 0.25, 5.62], [7.66, 2.4, 5.94], [2.31, 0.78, 6.02], [4.67, 2.93, 6.34], [2.33, 3.23, 7.93], [3.84, 0.55, 8.2], [7.01, 3.74, 8.37], [0.83, 1.09, 8.62], [6.18, 1.48, 10.33], [0.83, 3.52, 10.62], [3.11, 1.89, 10.55], [5.48, 4.09, 11.12], [3.19, 4.39, 12.63], [8.18, 4.89, 13.06], [4.61, 1.7, 12.7], [1.76, 2.12, 13.1], [3.43, 1.03, 15.14], [2.23, 3.49, 15.21], [6.52, -0.91, 15.32], [4.93, 3.28, 15.89], [7.07, 2.56, 17.59], [4.92, 0.47, 17.52], [2.29, 2.19, 17.69], [0.05, -0.04, 17.98], [3.24, 4.56, 19.74], [0.88, 2.39, 20.04], [6.22, 3.97, 20.15], [3.84, 1.84, 20.44], [6.23, 1.64, 22.06], [4.73, 4.27, 22.38], [1.56, 1.07, 22.41], [7.73, 3.77, 22.76], [2.41, 3.48, 24.34], [7.72, 1.4, 24.62], [5.36, 2.99, 24.82], [3.06, 0.78, 25.1], [2.31, 6.87, 3.26], [4.7, 9.05, 3.67], [7.01, 7.42, 3.71], [9.33, 9.53, 4.0], [6.16, 5.06, 5.61], [8.51, 7.21, 5.94], [3.16, 5.58, 6.05], [5.51, 7.72, 6.34], [3.16, 8.0, 7.92], [4.66, 5.37, 8.26], [7.88, 8.52, 8.38], [1.67, 5.9, 8.68], [7.03, 6.17, 10.32], [1.62, 8.34, 10.64], [3.94, 6.71, 10.62], [6.43, 8.85, 11.04], [4.09, 9.08, 12.42], [8.65, 9.76, 12.86], [5.5, 6.57, 12.76], [2.43, 6.95, 13.19], [3.89, 5.65, 15.03], [3.74, 8.35, 14.96], [7.81, 3.44, 15.29], [6.16, 7.05, 15.58], [8.02, 7.38, 17.58], [5.45, 5.34, 17.85], [3.2, 7.04, 17.62], [0.9, 4.77, 18.18], [4.08, 9.32, 19.64], [1.75, 7.18, 19.97], [7.03, 8.78, 20.1], [4.73, 6.69, 20.41], [7.08, 6.42, 22.03], [5.57, 9.07, 22.36], [2.4, 5.89, 22.44], [8.55, 8.55, 22.78], [3.25, 8.28, 24.32], [8.58, 6.2, 24.61], [6.21, 7.79, 24.81], [3.9, 5.59, 25.1], [5.33, 0.3, 3.06], [3.82, 1.78, 4.23], [2.31, 3.25, 5.39], [8.49, 4.73, 6.55], [6.16, 1.4, 7.76], [4.67, 2.91, 8.89], [3.16, 4.38, 10.08], [0.82, 1.04, 11.13], [6.9, 2.74, 12.68], [6.11, 4.86, 14.37], [5.95, 1.39, 14.79], [3.17, 4.57, 17.19], [4.67, 2.98, 18.34], [6.17, 1.48, 19.53], [0.05, 0.06, 20.61], [2.38, 3.4, 21.81], [3.89, 1.94, 22.98], [5.38, 0.51, 24.18], [7.75, 3.89, 25.32], [6.18, 5.1, 3.06], [4.66, 6.57, 4.23], [3.16, 8.04, 5.39], [9.34, 9.54, 6.56], [7.01, 6.2, 7.74], [5.54, 7.68, 8.91], [4.03, 9.17, 9.97], [1.61, 5.88, 11.2], [6.24, 8.88, 13.7], [7.9, 7.36, 12.6], [1.43, 5.85, 15.86], [4.12, 9.4, 17.11], [5.6, 7.81, 18.18], [7.03, 6.3, 19.52], [0.87, 4.88, 20.69], [3.23, 8.2, 21.78], [4.74, 6.74, 22.97], [6.23, 5.31, 24.17], [8.59, 8.68, 25.31], [0.61, 1.2, 15.48]]}, "notes_on_the_results": {"doubts": ["For Ta in place of Cu, with one Cu vacancy, at the boundary: its lowest form has an atom on another element's site, and might come apart. Such forms weren't sought systematically, so other cells may have one that was missed. In r²SCAN, at the relaxations' settings, it lies 0.51 eV under the lowest relaxed form with none, from which its barriers would be that much lower. Its routes don't pass that form, so its barriers assume equilibrium between the forms, and leaving it may take more.", "For Ta in place of Cu, with one Cu vacancy, at the boundary: its route along [01-1] passes a form with an atom on another element's site, and such routes weren't sought systematically.", "For Ta in place of Cu, with one Cu vacancy, at the boundary: its route along the normal to [01-1] passes a form with an atom on another element's site, and such routes weren't sought systematically.", "For Ta in place of Cu, with one Cu vacancy, at the boundary: its highest hop along [01-1] moves 4 atoms at once, by 6.4 Å in all, in a cell only 8.4 Å wide, so its barrier may depend on that width.", "For Ta in place of Cu, with one Cu vacancy, at the boundary: its highest hop along the normal to [01-1] moves 4 atoms at once, by 6.4 Å in all, in a cell only 8.4 Å wide, so its barrier may depend on that width.", "For Ta in place of Cu, with one Cu vacancy, in the perfect crystal: its lowest form has an atom on another element's site, and might come apart. Such forms weren't sought systematically, so other cells may have one that was missed. In r²SCAN, at the relaxations' settings, it lies 0.67 eV under the lowest relaxed form with none, from which its barriers would be that much lower.", "For Ta in place of Cu, with one Cu vacancy, in the perfect crystal: its route in any direction passes a form with an atom on another element's site, and such routes weren't sought systematically.", "For Ta in place of Cu, with one Cu vacancy, in the perfect crystal: its highest hop in any direction moves 4 atoms at once, by 7.9 Å in all, in a cell only 9.6 Å wide, so its barrier may depend on that width."]}, "run_times": ["search for forms and paths on the learned potential PET-MAD, 3 runs (95 to 143 atoms): 22 to 7,432 s each on 16 vCPUs (AMD EPYC, AMD EPYC 9755).", "r²SCAN relaxations of forms, paths and saddles in the DFT code, 33 runs (95 to 143 atoms): 11 to 129 s each on one H100.", "force constants on the learned potential PET-MAD, from which DFT's optimiser starts, 30 runs (95 to 143 atoms): 26 to 333 s each on 8 vCPUs (AMD EPYC, AMD EPYC 9755, Intel Xeon).", "search for forms and paths on the learned potential PET-MAD, 21 runs (95 to 143 atoms): 2 to 2,097 s each on 8 vCPUs (AMD EPYC, AMD EPYC 9755, Intel Xeon).", "r²SCAN single point, with a search for lower electronic states, in the DFT code, 13 runs (95 to 143 atoms): 20 to 34 s each on one H100.", "PBEsol stresses of the perfect crystal, for its lattice, in the DFT code (6 atoms): 51 s on 16 vCPUs (AMD EPYC).", "PBEsol single point, with a search for lower electronic states, in the DFT code, 6 runs (95 to 143 atoms): 15 to 22 s each on one H100.", "RPBE stresses of the perfect crystal, for its lattice, in the DFT code (6 atoms): 49 s on 16 vCPUs (AMD EPYC).", "RPBE single point, with a search for lower electronic states, in the DFT code, 6 runs (95 to 143 atoms): 17 to 22 s each on one H100.", "r²SCAN single point, with a search for lower electronic states, in the DFT code (144 atoms): 30 s on one H200.", "PBEsol single point, with a search for lower electronic states, in the DFT code (144 atoms): 15 s on one H200.", "RPBE single point, with a search for lower electronic states, in the DFT code (144 atoms): 20 s on one H200.", "r²SCAN relaxations of forms, paths and saddles in the DFT code, 7 runs (95 atoms): 352 to 2,697 s each on 8 vCPUs (AMD EPYC 9755).", "r²SCAN single point, with a search for lower electronic states, in the DFT code (96 atoms): 247 s on 8 vCPUs (AMD EPYC).", "PBEsol single point, with a search for lower electronic states, in the DFT code (96 atoms): 120 s on 8 vCPUs (AMD EPYC).", "RPBE single point, with a search for lower electronic states, in the DFT code (96 atoms): 129 s on 8 vCPUs (AMD EPYC)."]}